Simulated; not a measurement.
{"formula": "Y3NiPt8", "space_group": "Cm", "property": "orbital make-up of the electronic states", "method": {"name": "r²SCAN, with Löwdin's projections of the states", "program": "our DFT code", "known_error": "In our tests on 61 crystals, our DFT code and VASP agreed within 0.05 eV on a centre and 1 point on a share nine times in ten, but another choice of orbitals often changes a share by 10 to 60% of itself, and typically moves a centre by 0.1 eV, or by 0.3 for an early metal's d and 0.7 for a metal's p."}, "notes": ["Our DFT code projects the states on free atoms' orbitals, made orthogonal by Löwdin's method, and our own script averages over energy, so counts and shares are approximate.", "A shell's centre is the mean energy of the middle 80% of its filled states, over all its element's atoms, and its marks are the means around their 10% and 90% points. Its count includes its share of the bonds, so a formally empty shell has one too.", "Energies are from the Fermi level, and states are counted down to −12 eV, or −17 for Y 4d. A shell may have gaps between its marks, so its centre is a mean and needn't be a level. Weight in a distant band can pull a mark far out, and the centre too.", "Densities of states are of both spins, and are converged to about 5%, except beside narrow peaks and in dips. Those at the Fermi level are averaged over about 0.1 eV, so beside a steep edge they take in its tail.", "The rest of the states lies in shells that aren't named, such as most elements' outer s, or in no orbital, as between the atoms. Most metals' empty p shells aren't projected on, so their neighbours' counts and shares take in part of that weight.", "The d shell of Y is wide enough to take in part of the neighbours' states, so its weight in the filled states and at the Fermi level can be too high.", "These states are calculated without spin–orbit coupling, which would split Pt 5d.", "The remaining notes are on the crystal's structure and ground state.", "r²SCAN can give a metal moments that are too large, or that the real one lacks, and can choose the wrong order."], "caution": "The crystal's structure or ground state is in some doubt; see the notes after the results.", "values": {"filled_shells": {"Y 4d": {"electrons_per_atom": 2.0, "centre_eV": -3.15, "lower_mark_eV": -5.9, "upper_mark_eV": -0.4}, "Ni 3d": {"electrons_per_atom": 8.8, "centre_eV": -1.56, "lower_mark_eV": -3.3, "upper_mark_eV": -0.5}, "Pt 5d": {"electrons_per_atom": 9.0, "centre_eV": -3.56, "lower_mark_eV": -5.7, "upper_mark_eV": -1.3}}, "states_at_the_fermi_level_per_eV_per_atom": 0.59, "mean_states_per_eV_per_atom_in_ranges_from_the_fermi_level": {"−1.5 to 0 eV": 0.89, "−0.3 to 0 eV": 0.77, "0 to 0.3 eV": 0.53, "0 to 1.5 eV": 0.45}, "shares_at_the_fermi_level_percent": {"Pt 5d": 48, "Y 4d": 18, "Ni 3d": 12, "the rest": 22}, "states_at_the_fermi_level_per_eV_per_atom_of_its_element": {"Y 4d": 0.42, "Ni 3d": 0.83, "Pt 5d": 0.42}}, "structure": {"cell": {"a": 9.355, "b": 5.323, "c": 9.233, "beta": 109.03}, "sites": [["Y", "2a", 0, 0, 0], ["Y", "2a", 0.1239, 0, 0.3931], ["Y", "2a", 0.5018, 0, 0.5658], ["Ni", "2a", 0.6855, 0, 0.9459], ["Pt", "2a", 0.0473, 0, 0.7075], ["Pt", "2a", 0.2972, 0, 0.9583], ["Pt", "2a", 0.5708, 0, 0.1846], ["Pt", "2a", 0.7977, 0, 0.4577], ["Pt", "4b", 0.2941, 0.2499, 0.7095], ["Pt", "4b", 0.3309, 0.2494, 0.2197]], "relaxed_in": "r²SCAN", "starting_structure": "a calculated one from the Alexandria database"}, "ground_state": {"method": "r²SCAN", "program": "our DFT code", "energy_above_hull_meV_per_atom": 86, "magnetic_order": "antiferromagnetic", "kind_of_order_is_decided_in_this_method": false}, "notes_on_the_results": {"notes": ["Within 1.5 eV of the Fermi level the density of states, per eV and atom and averaged over about 0.1 eV, is highest (1.49) at the lower end of that range. Within 1.5 eV of the Fermi level it is lowest (0.27) at +1.40 eV.", "The remaining notes are on the crystal's structure and ground state.", "The crystal's relaxation began in space group R3m with 12 atoms in the primitive cell, and didn't keep that symmetry.", "The magnetic order is undecided, since the lowest states are too close to rank with confidence."]}, "run_times": {"this_property": ["Our DFT code, r²SCAN single point with density of states (24 atoms, 112 k-points, 832-point k-mesh for the density of states, spin-polarised): 15 min on 16 vCPUs (Intel Xeon)."]}}